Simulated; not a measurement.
{"reaction": "Zr(NMe2)2 → Zr(NMe2) + NMe2", "what": "Loss of NMe2 from bis(dimethylamido)zirconium as a radical, in the gas", "ligands": {"NMe2": "dimethylamido"}, "about": "Each species is calculated as one uncharged molecule in vacuum, in its lowest form found, whatever its form in a real solid, liquid or vapour. Molecules are chosen to fill series, and some have never been made.", "series": ["Loss of NMe2 from M(NMe2)2 as a radical, in the gas", "Loss of X from ZrX2 as a radical, in the gas", "Loss of NMe2 from Zr(NMe2)ₙ as a radical, in the gas"], "method": {"program": "The DFT code, in Gaussian basis sets, with all electrons and scalar relativity (X2C).", "structures": "Shapes, conformers and spins were searched with the learned potential OrbMol-v2. The lowest few of each spin were then relaxed in PBE0-D3(BJ), which also gave the harmonic vibrations. That used x2c-TZVPPall on C and H, and the energies' basis on other atoms.", "energies": "Single points on those structures, each with a search for lower electronic states, in x2c-TZVPPall (quadruple zeta from K on) with added diffuse functions, and with no counterpoise correction. Open shells are unrestricted, and so is a singlet where that lowers it. Each species has the spin that is lowest in ωB97M-V, which is the main method. ωB97M(2) is a double hybrid. Its second-order term can fail badly for a partly filled d shell, above all in the first row.", "CCSD(T)": "On restricted Hartree–Fock orbitals, in x2c-TZVPPall, plus MP2's change on going to x2c-QZVPPall with added diffuse functions. Hf to Hg instead have cc-pwCVTZ-PP and cc-pwCVQZ-PP, with core potentials. The valence is correlated, with any shells just under it, and the rest is frozen. It isn't extrapolated to a complete basis.", "thermal_terms": "An ideal gas at 1 bar, of rigid rotors with PBE0-D3(BJ)'s unscaled harmonic vibrations. The entropy of modes under about 100 cm⁻¹ is damped by Grimme's formula. Only one conformer counts, so entropies and free energies of floppy molecules are rough. All the methods share these terms, and the spin–orbit shift.", "charges_and_bond_orders": "Intrinsic charges and spin populations come from the DFT code's own form of intrinsic atomic orbitals, and bond orders are Wiberg–Mayer indices in similar orbitals.", "spin_orbit_coupling": "Its shift is that of self-consistent two-component PBE0, in a triple-zeta basis with spin–orbit core potentials on heavy atoms. A light degenerate radical has its first-order lowering instead, and a free F, Cl or Br atom has its hydride's shift plus that lowering (an atom's from the DFT code's built-in PBE atom)."}, "check_against_measurements": "This reaction counts as unchecked, as the check had too few cases like it. On 30 measured transition metals' bond enthalpies (nearly all to F, Cl or methyl, and none of them to Zr or Hf), ωB97M-V is off by a mean of 18 kJ/mol (4.8%), and passes the marks that were set beforehand.", "check_of_the_search": "Of 139 random reactions that were searched again, with 2.5 times the effort and other random starts, 0 of 263 species and 2 of 32 saddles came out over 4 kJ/mol lower. The largest fall in a barrier was 41 kJ/mol (13%). The reaction enthalpies moved by a mean of 0.1 kJ/mol (0.04%). That leaves out 1 whose repeat hadn't ended.", "doubts": ["Some of these results are doubtful; see the notes after them."], "products_less_reactants": {"enthalpy_at_298_K_kJ_per_mol": {"ωB97M-V": 368.1, "PBE0-D3(BJ)": 377.4, "r²SCAN-D4": 372.9, "ωB97M(2)": 378.4, "CCSD(T)": 380.4}, "agreement": "The 5 values agree on its sign. They span 12 kJ/mol, or 3% of ωB97M-V's.", "its_parts_kJ_per_mol": {"ωB97M-V electronic energy": 377.5, "spin–orbit shift": -0.4, "PBE0-D3(BJ) zero-point energy": -10.4, "heating to 298 K": 1.4}, "PBE0-D3(BJ)_entropy_at_298_K_J_per_mol_K": 186, "ωB97M-V_Gibbs_energy_at_1_bar_kJ_per_mol": {"298 K": 313, "500 K": 274, "700 K": 236}, "D3(BJ)_dispersion's_part_of_PBE0's_value_kJ_per_mol": 9.8}, "the_broken_bond_in_PBE0-D3(BJ)": {"ligand": "NMe2", "distances_Å": {"Zr–N": 2.0}, "bond_order": 1.11, "relaxed_force_constant_N_per_m": 312, "ligand's_intrinsic_charge_e": -0.26, "ligand's_Bader_charge_e": -0.6, "electronic_energy_to_part_the_unrelaxed_fragments_kJ_per_mol": 390, "their_relaxation_afterwards_kJ_per_mol": {"the rest": -2, "the ligand": -3}}, "ceilings_on_the_rate": {"method": "A rough ceiling, as no path was searched: the equilibrium constant, times the rate at which the two products would rejoin if every collision of hard spheres 5 Å across did so, and at most kT/h. A barrier to rejoining, a change of spin or the need to line up makes the real rate lower, perhaps by powers of ten. It's the forward rate alone, in the high-pressure limit, so a small molecule at a reactor's pressure can be far slower, and a surface far faster. The rates aren't checked against measurements, and an error of 10 kJ/mol changes one 8-fold at 300 °C. The methods share their entropies, whose error can be tenfold too, and isn't in the spread.", "200 °C": {"log10_of_the_rate_per_s": {"ωB97M-V": -21.0, "PBE0-D3(BJ)": -22.0, "r²SCAN-D4": -21.5, "ωB97M(2)": -22.1, "CCSD(T)": -22.4}, "spread_across_methods_in_powers_of_ten": 1.4, "in_ωB97M-V": {"set_by": "the products' parting", "ΔH_kJ_per_mol": 366, "log10_of_the_prefactor_of_exp(−ΔH/RT)_per_s": 19.4}}, "300 °C": {"log10_of_the_rate_per_s": {"ωB97M-V": -13.9, "PBE0-D3(BJ)": -14.8, "r²SCAN-D4": -14.4, "ωB97M(2)": -14.9, "CCSD(T)": -15.1}, "spread_across_methods_in_powers_of_ten": 1.1, "in_ωB97M-V": {"set_by": "the products' parting", "ΔH_kJ_per_mol": 365, "log10_of_the_prefactor_of_exp(−ΔH/RT)_per_s": 19.3}}, "400 °C": {"log10_of_the_rate_per_s": {"ωB97M-V": -9.0, "PBE0-D3(BJ)": -9.7, "r²SCAN-D4": -9.4, "ωB97M(2)": -9.8, "CCSD(T)": -9.9}, "spread_across_methods_in_powers_of_ten": 1.0, "in_ωB97M-V": {"set_by": "the products' parting", "ΔH_kJ_per_mol": 364, "log10_of_the_prefactor_of_exp(−ΔH/RT)_per_s": 19.2}}}, "species": [{"species": "Zr(NMe2)2", "name": "bis(dimethylamido)zirconium", "formula": "C4H12N2Zr", "spin": "singlet", "⟨S²⟩_in_ωB97M-V": 0.5, "spins_tried": ["singlet", "triplet"], "electronic_energies_of_other_low_spins_over_this_one_kJ_per_mol": {"triplet": {"ωB97M-V": 14.1, "PBE0-D3(BJ)": -0.5, "r²SCAN-D4": -2.6, "ωB97M(2)": 5.2}}, "starts_relaxed": {"by the learned potential": 66, "by DFT, until clearly higher": 2}, "in_PBE0-D3(BJ)": {"bonds_to_the_centre": [{"ligand": "NMe2", "count": 2, "distances_Å": {"Zr–N": 2.0}, "bond_order": 1.11, "relaxed_force_constant_N_per_m": 312, "ligand's_intrinsic_charge_e": -0.26}], "angles_degrees": {"N–Zr–N": [126]}, "centre's_charge_e": {"intrinsic": 0.53, "Bader": 1.2}, "centre's_intrinsic_spin_population": -0.06, "dipole_moment_D": 0.84, "highest_filled_level_eV": -4.07, "orbital_gap_eV": 3.02, "zero_point_energy_kJ_per_mol": 425.0, "entropy_at_298_K_J_per_mol_K": 422, "strongest_harmonic_infrared_bands_[cm⁻¹,km/mol]": [[959, 189], [1295, 91], [2978, 257], [3009, 217], [3022, 100]], "atoms_Å": "Zr 0.000 0.000 0.000; C -1.814 2.615 -0.349; N -1.467 1.343 0.216; C -2.402 0.874 1.212; H -1.857 3.400 0.418; H -2.794 2.584 -0.845; H -1.071 2.913 -1.092; H -3.410 0.733 0.801; H -2.471 1.554 2.070; H -2.088 -0.106 1.612; C 2.027 1.115 -2.213; N 1.554 0.163 -1.249; C 2.399 -1.000 -1.117; H 3.026 1.492 -1.953; H 2.092 0.675 -3.218; H 1.349 1.969 -2.264; H 1.989 -1.698 -0.366; H 2.478 -1.565 -2.056; H 3.412 -0.742 -0.783"}}, {"species": "Zr(NMe2)", "name": "(dimethylamido)zirconium", "formula": "C2H6NZr", "spin": "doublet", "⟨S²⟩_in_ωB97M-V": 0.766, "spins_tried": ["doublet", "quartet"], "electronic_energies_of_other_low_spins_over_this_one_kJ_per_mol": {"quartet": {"ωB97M-V": 31.7, "PBE0-D3(BJ)": -1.0, "r²SCAN-D4": -4.5, "ωB97M(2)": 28.2}}, "starts_relaxed": {"by the learned potential": 34, "by DFT, until clearly higher": 2}, "in_PBE0-D3(BJ)": {"bonds_to_the_centre": [{"ligand": "NMe2", "count": 1, "distances_Å": {"Zr–N": 1.971}, "bond_order": 1.24, "relaxed_force_constant_N_per_m": 341, "ligand's_intrinsic_charge_e": -0.18}], "centre's_charge_e": {"intrinsic": 0.18, "Bader": 0.53}, "centre's_intrinsic_spin_population": 1.05, "dipole_moment_D": 1.49, "highest_filled_level_eV": -4.13, "orbital_gap_eV": 2.53, "zero_point_energy_kJ_per_mol": 211.8, "entropy_at_298_K_J_per_mol_K": 328, "strongest_harmonic_infrared_bands_[cm⁻¹,km/mol]": [[964, 104], [1294, 37], [2988, 154], [3043, 36], [3055, 69]], "atoms_Å": "Zr 0.000 0.000 0.000; C -1.089 1.856 -1.970; N -1.230 1.418 -0.600; C -2.264 2.097 0.137; H -2.013 1.689 -2.538; H -0.833 2.921 -2.025; H -0.289 1.297 -2.471; H -2.074 3.176 0.184; H -2.311 1.717 1.160; H -3.246 1.944 -0.328"}}, {"species": "NMe2", "name": "dimethylaminyl radical", "formula": "C2H6N", "smiles": "C[N]C", "spin": "doublet", "⟨S²⟩_in_ωB97M-V": 0.754}], "notes_on_the_results": {"doubts": ["In ωB97M-V, Zr(NMe2)2 is a mixture of spins (⟨S²⟩ is 0.50, against 0.00 for a pure singlet), and its energy isn't corrected for that.", "The methods disagree on the spin of Zr(NMe2)2: the triplet is lower in r²SCAN-D4. Every value is for the singlet.", "The methods disagree on the spin of Zr(NMe2): the quartet is lower in r²SCAN-D4. Every value is for the doublet."]}, "run_times": ["search over shapes, conformers and spins, with the learned potential OrbMol-v2, 3 runs (9 to 19 atoms): 11 to 209 s each on 4 vCPUs (AMD EPYC).", "PBE0-D3(BJ) relaxations and vibrations, in the DFT code (19 atoms): 1,122 s on 8 vCPUs (AMD EPYC).", "single points in four functionals, with PBE0's charges and bond orders, in the DFT code, 2 runs (19 atoms): 472 to 691 s each on 8 vCPUs (AMD EPYC).", "PBE0-D3(BJ) relaxations and vibrations, in the DFT code, 2 runs (9 to 10 atoms): 16 to 711 s each on 4 vCPUs (AMD EPYC).", "single points in four functionals, with PBE0's charges and bond orders, in the DFT code, 3 runs (9 to 10 atoms): 31 to 589 s each on 4 vCPUs (AMD EPYC).", "PBE0 single points without and with spin–orbit coupling, in the DFT code (19 atoms): 212 s on 8 vCPUs (Intel Xeon).", "CCSD(T) in a triple-zeta basis, and MP2 in a quadruple-zeta one, in the DFT code, 2 runs (10 to 19 atoms): 399 to 644 s each on 16 vCPUs (AMD EPYC).", "PBE0 single points without and with spin–orbit coupling, in the DFT code, 2 runs (9 to 10 atoms): 23 to 183 s each on 4 vCPUs (AMD EPYC).", "CCSD(T) in a triple-zeta basis, and MP2 in a quadruple-zeta one, in the DFT code (9 atoms): 28 s on 8 vCPUs (AMD EPYC).", "PBE0-D3(BJ) single points of the two unrelaxed fragments, in the DFT code (10 atoms): 54 s on 4 vCPUs (AMD EPYC)."]}